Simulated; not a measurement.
{"material": "amorphous Y₀.₉Hf₀.₁O₁.₁₃N₀.₂₈ on GaN", "family": "amorphous insulators on GaN and silicon carbide", "design": {"channel": "GaN", "host": "Y", "guest": "Hf", "share": 0.1, "nitrogen": 0.2}, "what": "one periodic stack of amorphous Y₀.₉Hf₀.₁O₁.₁₃N₀.₂₈ and GaN(0001), with two interfaces", "formula": "Ga120Hf4Y40H18N134O56", "method": "Quenched from the melt with the learned potential PET-MAD, and partly relaxed in r²SCAN with the channel's inner planes held. The barriers use this stack's line-up, HSE06 edges for the channel, and dielectric-dependent PBE0 edges for the vibrating glass. The channel is two mirrored halves, whose backs are capped with hydrogen and face each other across a gap.", "check_against_measurements": {"summary": "Barriers for holes were compared with 18 photoemission values from three groups, mostly of simple oxides on GaN. A change of insulator within one group's values was 0.63 eV off, against 1.03 eV for predicting no change, but among the metal oxides alone it was hardly better than predicting no change. Barriers for electrons failed the same check (1.6 eV off, no better than no change), and oxynitrides, the interface's own dipole and the other properties are unchecked.", "properties": {"barrier for holes": {"bar": "missed, with an error in a change of 0.63 eV, where 0.5 was allowed and predicting no change gives 1.03", "least_change_taken_as_resolved": "0.65 eV"}}, "failed": {"barrier for electrons": "an error in a change of 1.63 eV, against a bar of 0.50 and 1.60 for predicting no change"}}, "known_limit": "Against 12 measured cases on GaN and SiC, ten of this method's conduction edges were within about 0.8 eV, as often high as low. MgO's was about 3 eV too low, and that of an oxide of Al and Ti 1.5 eV too high. So a change in the barrier for electrons between insulators was no better than predicting none.", "caveats": ["By our own rule, a cell is partly crystallised if its cations' strongest Bragg peak is over half a perfect crystal's. Glassy ones have 0.15 to 0.4 of it, and some lie between.", "The hybrid's gaps of these glasses can miss those of real films by about 2 eV either way. Silica's is 9.9 eV against a measured 8.9 (Afanas'ev and Stesmans, 2000), and MgO's barriers on GaN are 2.3 eV for holes and 0.1 for electrons, against a measured 1.2 and 2.8 (Supardan and colleagues, 2019)."], "quench_ps": 13.8, "partly_crystallised": false, "strongest_bragg_peak_of_the_cations": 0.369, "barriers_ev": {"electrons": 0.952, "holes": -0.153}, "r2scan_gap_at_one_k_point_ev": 0.04, "largest_force_left_ev_angstrom": 0.587, "structure_from_learned_potential": {"lattice_angstrom": [[9.567, 5.524, 0.0], [-9.567, 5.524, 0.0], [0.0, 0.0, 48.39]], "sites_fractional": [["Ga", 0.9915, 0.4959, 0.5817], ["Ga", 0.161, 0.8226, 0.5801], ["Ga", 0.9944, 0.0008, 0.5693], ["Ga", 0.1694, 0.3332, 0.5826], ["Ga", 0.3363, 0.6759, 0.5821], ["Ga", 0.3236, 0.1491, 0.577], ["Ga", 0.4944, 0.5054, 0.5791], ["Ga", 0.6837, 0.8266, 0.5808], ["Ga", 0.5228, 0.0061, 0.5797], ["Ga", 0.6602, 0.3503, 0.5777], ["Ga", 0.831, 0.6831, 0.581], ["Ga", 0.8394, 0.1744, 0.5803], ["N", 0.162, 0.6602, 0.5675], ["N", 0.3388, 0.9879, 0.5677], ["N", 0.1654, 0.167, 0.5656], ["N", 0.3271, 0.5039, 0.5678], ["N", 0.5142, 0.8344, 0.5681], ["N", 0.4829, 0.3287, 0.5661], ["N", 0.6617, 0.6594, 0.5643], ["N", 0.8288, 0.0039, 0.5653], ["N", 0.6748, 0.1828, 0.5671], ["N", 0.8345, 0.514, 0.5673], ["N", 0.0041, 0.8368, 0.5655], ["N", 0.0055, 0.3367, 0.5676], ["Ga", 0.1662, 0.6647, 0.5268], ["Ga", 0.3343, 0.9972, 0.5262], ["Ga", 0.169, 0.1701, 0.5247], ["Ga", 0.3321, 0.5008, 0.5269], ["Ga", 0.5014, 0.8324, 0.5269], ["Ga", 0.4982, 0.3337, 0.5256], ["Ga", 0.6659, 0.6656, 0.525], ["Ga", 0.8291, 0.0002, 0.5245], ["Ga", 0.6678, 0.169, 0.5262], ["Ga", 0.8346, 0.5024, 0.5265], ["Ga", 0.0004, 0.8305, 0.5246], ["Ga", 0.0015, 0.3345, 0.5269], ["N", 0.0, 0.5, 0.5129], ["N", 0.1667, 0.8333, 0.5129], ["N", 0.0, 0.0, 0.5129], ["N", 0.1667, 0.3333, 0.5129], ["N", 0.3333, 0.6667, 0.5129], ["N", 0.3333, 0.1667, 0.5129], ["N", 0.5, 0.5, 0.5129], ["N", 0.6667, 0.8333, 0.5129], ["N", 0.5, 0.0, 0.5129], ["N", 0.6667, 0.3333, 0.5129], ["N", 0.8333, 0.6667, 0.5129], ["N", 0.8333, 0.1667, 0.5129], ["Ga", 0.0, 0.5, 0.4725], ["Ga", 0.1667, 0.8333, 0.4725], ["Ga", 0.0, 0.0, 0.4725], ["Ga", 0.1667, 0.3333, 0.4725], ["Ga", 0.3333, 0.6667, 0.4725], ["Ga", 0.3333, 0.1667, 0.4725], ["Ga", 0.5, 0.5, 0.4725], ["Ga", 0.6667, 0.8333, 0.4725], ["Ga", 0.5, 0.0, 0.4725], ["Ga", 0.6667, 0.3333, 0.4725], ["Ga", 0.8333, 0.6667, 0.4725], ["Ga", 0.8333, 0.1667, 0.4725], ["N", 0.1667, 0.6667, 0.4593], ["N", 0.3333, 1.0, 0.4593], ["N", 0.1667, 0.1667, 0.4593], ["N", 0.3333, 0.5, 0.4593], ["N", 0.5, 0.8333, 0.4593], ["N", 0.5, 0.3333, 0.4593], ["N", 0.6667, 0.6667, 0.4593], ["N", 0.8333, 1.0, 0.4593], ["N", 0.6667, 0.1667, 0.4593], ["N", 0.8333, 0.5, 0.4593], ["N", 0.0, 0.8333, 0.4593], ["N", 1.0, 0.3333, 0.4593], ["Ga", 0.1667, 0.6667, 0.4188], ["Ga", 0.3333, 1.0, 0.4188], ["Ga", 0.1667, 0.1667, 0.4188], ["Ga", 0.3333, 0.5, 0.4188], ["Ga", 0.5, 0.8333, 0.4188], ["Ga", 0.5, 0.3333, 0.4188], ["Ga", 0.6667, 0.6667, 0.4188], ["Ga", 0.8333, 1.0, 0.4188], ["Ga", 0.6667, 0.1667, 0.4188], ["Ga", 0.8333, 0.5, 0.4188], ["Ga", 0.0, 0.8333, 0.4188], ["Ga", 1.0, 0.3333, 0.4188], ["N", 0.0, 0.5, 0.4056], ["N", 0.1667, 0.8333, 0.4056], ["N", 0.0, 0.0, 0.4056], ["N", 0.1667, 0.3333, 0.4056], ["N", 0.3333, 0.6667, 0.4056], ["N", 0.3333, 0.1667, 0.4056], ["N", 0.5, 0.5, 0.4056], ["N", 0.6667, 0.8333, 0.4056], ["N", 0.5, 0.0, 0.4056], ["N", 0.6667, 0.3333, 0.4056], ["N", 0.8333, 0.6667, 0.4056], ["N", 0.8333, 0.1667, 0.4056], ["Ga", 0.0, 0.5, 0.3651], ["Ga", 0.1667, 0.8333, 0.3651], ["Ga", 0.0, 0.0, 0.3651], ["Ga", 0.1667, 0.3333, 0.3651], ["Ga", 0.3333, 0.6667, 0.3651], ["Ga", 0.3333, 0.1667, 0.3651], ["Ga", 0.5, 0.5, 0.3651], ["Ga", 0.6667, 0.8333, 0.3651], ["Ga", 0.5, 0.0, 0.3651], ["Ga", 0.6667, 0.3333, 0.3651], ["Ga", 0.8333, 0.6667, 0.3651], ["Ga", 0.8333, 0.1667, 0.3651], ["N", 0.1667, 0.6667, 0.3519], ["N", 0.3333, 1.0, 0.3519], ["N", 0.1667, 0.1667, 0.3519], ["N", 0.3333, 0.5, 0.3519], ["N", 0.5, 0.8333, 0.3519], ["N", 0.5, 0.3333, 0.3519], ["N", 0.6667, 0.6667, 0.3519], ["N", 0.8333, 1.0, 0.3519], ["N", 0.6667, 0.1667, 0.3519], ["N", 0.8333, 0.5, 0.3519], ["N", 0.0, 0.8333, 0.3519], ["N", 1.0, 0.3333, 0.3519], ["H", 0.3333, 1.0, 0.3308], ["H", 0.1667, 0.1667, 0.3308], ["H", 0.3333, 0.5, 0.3308], ["H", 0.5, 0.8333, 0.3308], ["H", 0.6667, 0.6667, 0.3308], ["H", 0.6667, 0.1667, 0.3308], ["H", 0.8333, 0.5, 0.3308], ["H", 0.0, 0.8333, 0.3308], ["H", 1.0, 0.3333, 0.3308], ["Ga", 0.0103, 0.5279, 0.9965], ["Ga", 0.1522, 0.8114, 0.9962], ["Ga", 0.9991, 0.0012, 0.0014], ["Ga", 0.1634, 0.3382, 0.9967], ["Ga", 0.3371, 0.668, 0.9998], ["Ga", 0.3331, 0.1719, 0.0008], ["Ga", 0.4997, 0.4991, 0.0076], ["Ga", 0.6651, 0.8379, 0.0041], ["Ga", 0.4959, 0.999, 0.9981], ["Ga", 0.6739, 0.3397, 0.9976], ["Ga", 0.8271, 0.6669, 0.0007], ["Ga", 0.8343, 0.1724, 0.0069], ["N", 0.1762, 0.6688, 0.015], ["N", 0.3241, 0.995, 0.0099], ["N", 0.1641, 0.172, 0.0122], ["N", 0.3306, 0.4971, 0.0127], ["N", 0.4976, 0.8372, 0.0138], ["N", 0.5065, 0.3345, 0.0138], ["N", 0.6636, 0.6691, 0.0152], ["N", 0.8359, 0.0056, 0.0149], ["N", 0.6631, 0.1679, 0.0121], ["N", 0.8355, 0.5042, 0.0124], ["N", 0.9977, 0.8326, 0.0123], ["N", 0.0002, 0.3458, 0.0105], ["Ga", 0.1676, 0.6672, 0.0542], ["Ga", 0.3309, 0.9975, 0.0523], ["Ga", 0.1665, 0.1679, 0.0534], ["Ga", 0.3311, 0.4999, 0.0542], ["Ga", 0.4982, 0.8337, 0.0541], ["Ga", 0.5014, 0.332, 0.0547], ["Ga", 0.668, 0.6677, 0.0555], ["Ga", 0.8344, 0.0, 0.0554], ["Ga", 0.664, 0.1665, 0.054], ["Ga", 0.8342, 0.5001, 0.0532], ["Ga", 0.001, 0.833, 0.0534], ["Ga", 0.0027, 0.338, 0.0534], ["N", 0.0, 0.5, 0.0669], ["N", 0.1667, 0.8333, 0.0669], ["N", 0.0, 0.0, 0.0669], ["N", 0.1667, 0.3333, 0.0669], ["N", 0.3333, 0.6667, 0.0669], ["N", 0.3333, 0.1667, 0.0669], ["N", 0.5, 0.5, 0.0669], ["N", 0.6667, 0.8333, 0.0669], ["N", 0.5, 0.0, 0.0669], ["N", 0.6667, 0.3333, 0.0669], ["N", 0.8333, 0.6667, 0.0669], ["N", 0.8333, 0.1667, 0.0669], ["Ga", 0.0, 0.5, 0.1073], ["Ga", 0.1667, 0.8333, 0.1073], ["Ga", 0.0, 0.0, 0.1073], ["Ga", 0.1667, 0.3333, 0.1073], ["Ga", 0.3333, 0.6667, 0.1073], ["Ga", 0.3333, 0.1667, 0.1073], ["Ga", 0.5, 0.5, 0.1073], ["Ga", 0.6667, 0.8333, 0.1073], ["Ga", 0.5, 0.0, 0.1073], ["Ga", 0.6667, 0.3333, 0.1073], ["Ga", 0.8333, 0.6667, 0.1073], ["Ga", 0.8333, 0.1667, 0.1073], ["N", 0.1667, 0.6667, 0.1206], ["N", 0.3333, 1.0, 0.1206], ["N", 0.1667, 0.1667, 0.1206], ["N", 0.3333, 0.5, 0.1206], ["N", 0.5, 0.8333, 0.1206], ["N", 0.5, 0.3333, 0.1206], ["N", 0.6667, 0.6667, 0.1206], ["N", 0.8333, 1.0, 0.1206], ["N", 0.6667, 0.1667, 0.1206], ["N", 0.8333, 0.5, 0.1206], ["N", 0.0, 0.8333, 0.1206], ["N", 1.0, 0.3333, 0.1206], ["Ga", 0.1667, 0.6667, 0.161], ["Ga", 0.3333, 1.0, 0.161], ["Ga", 0.1667, 0.1667, 0.161], ["Ga", 0.3333, 0.5, 0.161], ["Ga", 0.5, 0.8333, 0.161], ["Ga", 0.5, 0.3333, 0.161], ["Ga", 0.6667, 0.6667, 0.161], ["Ga", 0.8333, 1.0, 0.161], ["Ga", 0.6667, 0.1667, 0.161], ["Ga", 0.8333, 0.5, 0.161], ["Ga", 0.0, 0.8333, 0.161], ["Ga", 1.0, 0.3333, 0.161], ["N", 0.0, 0.5, 0.1742], ["N", 0.1667, 0.8333, 0.1742], ["N", 0.0, 0.0, 0.1742], ["N", 0.1667, 0.3333, 0.1742], ["N", 0.3333, 0.6667, 0.1742], ["N", 0.3333, 0.1667, 0.1742], ["N", 0.5, 0.5, 0.1742], ["N", 0.6667, 0.8333, 0.1742], ["N", 0.5, 0.0, 0.1742], ["N", 0.6667, 0.3333, 0.1742], ["N", 0.8333, 0.6667, 0.1742], ["N", 0.8333, 0.1667, 0.1742], ["Ga", 0.0, 0.5, 0.2147], ["Ga", 0.1667, 0.8333, 0.2147], ["Ga", 0.0, 0.0, 0.2147], ["Ga", 0.1667, 0.3333, 0.2147], ["Ga", 0.3333, 0.6667, 0.2147], ["Ga", 0.3333, 0.1667, 0.2147], ["Ga", 0.5, 0.5, 0.2147], ["Ga", 0.6667, 0.8333, 0.2147], ["Ga", 0.5, 0.0, 0.2147], ["Ga", 0.6667, 0.3333, 0.2147], ["Ga", 0.8333, 0.6667, 0.2147], ["Ga", 0.8333, 0.1667, 0.2147], ["N", 0.1667, 0.6667, 0.2279], ["N", 0.3333, 1.0, 0.2279], ["N", 0.1667, 0.1667, 0.2279], ["N", 0.3333, 0.5, 0.2279], ["N", 0.5, 0.8333, 0.2279], ["N", 0.5, 0.3333, 0.2279], ["N", 0.6667, 0.6667, 0.2279], ["N", 0.8333, 1.0, 0.2279], ["N", 0.6667, 0.1667, 0.2279], ["N", 0.8333, 0.5, 0.2279], ["N", 0.0, 0.8333, 0.2279], ["N", 1.0, 0.3333, 0.2279], ["H", 0.3333, 1.0, 0.249], ["H", 0.1667, 0.1667, 0.249], ["H", 0.3333, 0.5, 0.249], ["H", 0.5, 0.8333, 0.249], ["H", 0.6667, 0.6667, 0.249], ["H", 0.6667, 0.1667, 0.249], ["H", 0.8333, 0.5, 0.249], ["H", 0.0, 0.8333, 0.249], ["H", 1.0, 0.3333, 0.249], ["N", 0.114, 0.1811, 0.8236], ["O", 0.0122, 0.5473, 0.9067], ["Y", 0.1449, 0.5451, 0.7141], ["O", 0.1578, 0.1873, 0.8957], ["O", 0.3495, 0.3191, 0.7575], ["Y", 0.1273, 0.7963, 0.7558], ["O", 0.7747, 0.6582, 0.9636], ["Y", 0.2177, 0.5604, 0.8009], ["O", 0.814, 0.1768, 0.8395], ["N", 0.9332, 0.7074, 0.8491], ["O", 0.1437, 0.9542, 0.6694], ["O", 0.4641, 0.4311, 0.6699], ["O", 0.3694, 0.5946, 0.7072], ["O", 0.8534, 0.1708, 0.6182], ["Y", 0.7337, 0.9811, 0.6451], ["O", 0.3544, 0.2277, 0.9643], ["O", 0.6076, 0.7641, 0.664], ["O", 0.2801, 0.096, 0.6149], ["N", 0.7787, 0.4949, 0.6709], ["O", 0.1493, 0.5233, 0.8471], ["Y", 0.3257, 0.9465, 0.8155], ["O", 0.6888, 0.3464, 0.9591], ["Y", 0.1643, 0.16, 0.9401], ["O", 0.6527, 0.5885, 0.7987], ["N", 0.5277, 0.9172, 0.8173], ["Y", 0.4056, 0.3087, 0.6326], ["Y", 0.5738, 0.9529, 0.7625], ["N", 0.6982, 0.9925, 0.7229], ["Y", 0.1575, 0.3209, 0.8631], ["Y", 0.0415, 0.9532, 0.8357], ["N", 0.8415, 0.443, 0.8138], ["Y", 0.1924, 0.5274, 0.9312], ["O", 0.6169, 0.2307, 0.7206], ["O", 0.71, 0.5405, 0.9], ["O", 0.6288, 0.3855, 0.6141], ["Y", 0.6712, 0.6193, 0.6446], ["O", 0.7384, 0.1761, 0.778], ["Y", 0.4139, 0.1659, 0.7487], ["O", 0.3748, 0.1976, 0.7053], ["O", 0.4479, 0.1701, 0.7965], ["Y", 0.0266, 0.0179, 0.7], ["Y", 0.8117, 0.7454, 0.8806], ["Y", 0.3506, 0.6819, 0.869], ["O", 0.0484, 0.3574, 0.7864], ["O", 0.6758, 0.8544, 0.9668], ["Y", 0.5124, 0.8321, 0.9382], ["Y", 0.0387, 0.2875, 0.6529], ["O", 0.0928, 0.7121, 0.7074], ["Y", 0.7332, 0.9682, 0.8551], ["Hf", 0.5813, 0.3507, 0.6907], ["O", 0.7899, 0.1809, 0.6701], ["N", 0.389, 0.7773, 0.8191], ["Y", 0.3653, 0.6504, 0.6578], ["Y", 0.4946, 0.4752, 0.886], ["Y", 0.2848, 0.945, 0.6998], ["Y", 0.1499, 0.8022, 0.9223], ["O", 0.9388, 0.7841, 0.9187], ["Y", 0.8369, 0.5388, 0.9345], ["Y", 0.9245, 0.1524, 0.8029], ["Y", 0.0216, 0.6127, 0.6519], ["Y", 0.9115, 0.4172, 0.7687], ["Y", 0.3275, 0.2888, 0.809], ["O", 0.4873, 0.2728, 0.899], ["Y", 0.0534, 0.9622, 0.6308], ["N", 0.0639, 0.6666, 0.964], ["O", 0.8041, 0.917, 0.816], ["Y", 0.9513, 0.5255, 0.8584], ["O", 0.1553, 0.9818, 0.7313], ["O", 0.149, 0.3419, 0.9582], ["O", 0.569, 0.0336, 0.6183], ["N", 0.1347, 0.5131, 0.6668], ["Y", 0.33, 0.372, 0.7097], ["O", 0.9818, 0.9983, 0.9622], ["Hf", 0.7663, 0.1881, 0.7108], ["N", 0.255, 0.0018, 0.8517], ["O", 0.1176, 0.2504, 0.6944], ["O", 0.9396, 0.46, 0.619], ["O", 0.5637, 0.7483, 0.7607], ["O", 0.3642, 0.8468, 0.6711], ["O", 0.3799, 0.5089, 0.8008], ["O", 0.4903, 0.5324, 0.6174], ["O", 0.3759, 0.9447, 0.7477], ["O", 0.6935, 0.8317, 0.9131], ["O", 0.9332, 0.3633, 0.725], ["O", 0.327, 0.7662, 0.9089], ["Y", 0.8432, 0.6251, 0.7142], ["O", 0.5047, 0.0038, 0.9592], ["Y", 0.572, 0.7273, 0.8124], ["Y", 0.5289, 0.5337, 0.7629], ["N", 0.2644, 0.0298, 0.9208], ["O", 0.187, 0.3005, 0.6204], ["O", 0.8369, 0.8101, 0.7051], ["O", 0.9447, 0.0374, 0.6571], ["O", 0.3649, 0.333, 0.8542], ["Y", 0.3569, 0.9444, 0.6337], ["Hf", 0.8175, 0.8335, 0.9439], ["Hf", 0.2995, 0.1314, 0.8839], ["O", 0.3559, 0.6605, 0.9617], ["O", 0.5129, 0.2034, 0.6575], ["O", 0.3421, 0.7345, 0.6182], ["O", 0.9101, 0.9655, 0.869], ["N", 0.6042, 0.5062, 0.7205], ["N", 0.307, 0.4991, 0.8949], ["Y", 0.6693, 0.2268, 0.8159], ["O", 0.9027, 0.6218, 0.7583], ["Y", 0.8646, 0.6496, 0.8044], ["O", 0.1053, 0.8542, 0.7977], ["Y", 0.7228, 0.2823, 0.6366], ["Y", 0.4832, 0.1766, 0.9393], ["Y", 0.619, 0.7647, 0.7122], ["O", 0.1199, 0.8025, 0.619], ["N", 0.8086, 0.8013, 0.6125], ["O", 0.5769, 0.7082, 0.8597], ["O", 0.1508, 0.6093, 0.7605]]}, "structure_after_r2scan": {"lattice_angstrom": [[9.567, 5.524, 0.0], [-9.567, 5.524, 0.0], [0.0, 0.0, 48.39]], "sites_fractional": [["Ga", 0.9938, 0.4998, 0.583], ["Ga", 0.1665, 0.827, 0.5802], ["Ga", 0.9955, 0.002, 0.5692], ["Ga", 0.1727, 0.3367, 0.5828], ["Ga", 0.3331, 0.6752, 0.5808], ["Ga", 0.3241, 0.1529, 0.5777], ["Ga", 0.5016, 0.513, 0.5818], ["Ga", 0.667, 0.8335, 0.5836], ["Ga", 0.5189, 0.0051, 0.5793], ["Ga", 0.6602, 0.3462, 0.5783], ["Ga", 0.8331, 0.6777, 0.584], ["Ga", 0.8402, 0.1755, 0.5805], ["N", 0.1601, 0.6614, 0.5669], ["N", 0.3394, 0.9934, 0.5671], ["N", 0.1661, 0.1695, 0.5657], ["N", 0.3332, 0.5056, 0.5681], ["N", 0.5025, 0.8346, 0.566], ["N", 0.4857, 0.3331, 0.5669], ["N", 0.6676, 0.67, 0.5669], ["N", 0.8297, 0.0046, 0.5657], ["N", 0.6744, 0.181, 0.5669], ["N", 0.8334, 0.5102, 0.5676], ["N", 0.0046, 0.8372, 0.5661], ["N", 0.0079, 0.3399, 0.568], ["Ga", 0.1656, 0.6647, 0.5268], ["Ga", 0.3345, 0.9978, 0.5264], ["Ga", 0.1691, 0.1704, 0.525], ["Ga", 0.3337, 0.5012, 0.5274], ["Ga", 0.5005, 0.8328, 0.5264], ["Ga", 0.4983, 0.3346, 0.5263], ["Ga", 0.6667, 0.6671, 0.5271], ["Ga", 0.8287, 0.9998, 0.5252], ["Ga", 0.6678, 0.1688, 0.5264], ["Ga", 0.8347, 0.5025, 0.5272], ["Ga", 0.0002, 0.8303, 0.5255], ["Ga", 0.002, 0.3354, 0.5274], ["N", 0.0, 0.5, 0.5129], ["N", 0.1667, 0.8333, 0.5129], ["N", 0.0, 0.0, 0.5129], ["N", 0.1667, 0.3333, 0.5129], ["N", 0.3333, 0.6667, 0.5129], ["N", 0.3333, 0.1667, 0.5129], ["N", 0.5, 0.5, 0.5129], ["N", 0.6667, 0.8333, 0.5129], ["N", 0.5, 0.0, 0.5129], ["N", 0.6667, 0.3333, 0.5129], ["N", 0.8333, 0.6667, 0.5129], ["N", 0.8333, 0.1667, 0.5129], ["Ga", 0.0, 0.5, 0.4725], ["Ga", 0.1667, 0.8333, 0.4725], ["Ga", 0.0, 0.0, 0.4725], ["Ga", 0.1667, 0.3333, 0.4725], ["Ga", 0.3333, 0.6667, 0.4725], ["Ga", 0.3333, 0.1667, 0.4725], ["Ga", 0.5, 0.5, 0.4725], ["Ga", 0.6667, 0.8333, 0.4725], ["Ga", 0.5, 0.0, 0.4725], ["Ga", 0.6667, 0.3333, 0.4725], ["Ga", 0.8333, 0.6667, 0.4725], ["Ga", 0.8333, 0.1667, 0.4725], ["N", 0.1667, 0.6667, 0.4593], ["N", 0.3333, 1.0, 0.4593], ["N", 0.1667, 0.1667, 0.4593], ["N", 0.3333, 0.5, 0.4593], ["N", 0.5, 0.8333, 0.4593], ["N", 0.5, 0.3333, 0.4593], ["N", 0.6667, 0.6667, 0.4593], ["N", 0.8333, 1.0, 0.4593], ["N", 0.6667, 0.1667, 0.4593], ["N", 0.8333, 0.5, 0.4593], ["N", 0.0, 0.8333, 0.4593], ["N", 1.0, 0.3333, 0.4593], ["Ga", 0.1667, 0.6667, 0.4188], ["Ga", 0.3333, 1.0, 0.4188], ["Ga", 0.1667, 0.1667, 0.4188], ["Ga", 0.3333, 0.5, 0.4188], ["Ga", 0.5, 0.8333, 0.4188], ["Ga", 0.5, 0.3333, 0.4188], ["Ga", 0.6667, 0.6667, 0.4188], ["Ga", 0.8333, 1.0, 0.4188], ["Ga", 0.6667, 0.1667, 0.4188], ["Ga", 0.8333, 0.5, 0.4188], ["Ga", 0.0, 0.8333, 0.4188], ["Ga", 1.0, 0.3333, 0.4188], ["N", 0.0, 0.5, 0.4056], ["N", 0.1667, 0.8333, 0.4056], ["N", 0.0, 0.0, 0.4056], ["N", 0.1667, 0.3333, 0.4056], ["N", 0.3333, 0.6667, 0.4056], ["N", 0.3333, 0.1667, 0.4056], ["N", 0.5, 0.5, 0.4056], ["N", 0.6667, 0.8333, 0.4056], ["N", 0.5, 0.0, 0.4056], ["N", 0.6667, 0.3333, 0.4056], ["N", 0.8333, 0.6667, 0.4056], ["N", 0.8333, 0.1667, 0.4056], ["Ga", 0.0, 0.5, 0.3651], ["Ga", 0.1667, 0.8333, 0.3651], ["Ga", 0.0, 0.0, 0.3651], ["Ga", 0.1667, 0.3333, 0.3651], ["Ga", 0.3333, 0.6667, 0.3651], ["Ga", 0.3333, 0.1667, 0.3651], ["Ga", 0.5, 0.5, 0.3651], ["Ga", 0.6667, 0.8333, 0.3651], ["Ga", 0.5, 0.0, 0.3651], ["Ga", 0.6667, 0.3333, 0.3651], ["Ga", 0.8333, 0.6667, 0.3651], ["Ga", 0.8333, 0.1667, 0.3651], ["N", 0.1667, 0.6667, 0.3519], ["N", 0.3333, 1.0, 0.3519], ["N", 0.1667, 0.1667, 0.3519], ["N", 0.3333, 0.5, 0.3519], ["N", 0.5, 0.8333, 0.3519], ["N", 0.5, 0.3333, 0.3519], ["N", 0.6667, 0.6667, 0.3519], ["N", 0.8333, 1.0, 0.3519], ["N", 0.6667, 0.1667, 0.3519], ["N", 0.8333, 0.5, 0.3519], ["N", 0.0, 0.8333, 0.3519], ["N", 1.0, 0.3333, 0.3519], ["H", 0.3333, 1.0, 0.3308], ["H", 0.1667, 0.1667, 0.3308], ["H", 0.3333, 0.5, 0.3308], ["H", 0.5, 0.8333, 0.3308], ["H", 0.6667, 0.6667, 0.3308], ["H", 0.6667, 0.1667, 0.3308], ["H", 0.8333, 0.5, 0.3308], ["H", 0.0, 0.8333, 0.3308], ["H", 1.0, 0.3333, 0.3308], ["Ga", 0.0109, 0.5271, 0.9961], ["Ga", 0.1513, 0.8102, 0.9951], ["Ga", 0.9974, 0.0003, 0.0003], ["Ga", 0.163, 0.3376, 0.9964], ["Ga", 0.3371, 0.6676, 0.9993], ["Ga", 0.3337, 0.1719, 0.0002], ["Ga", 0.5001, 0.4989, 0.0064], ["Ga", 0.6651, 0.8371, 0.003], ["Ga", 0.4978, 0.0001, 0.9981], ["Ga", 0.6745, 0.3389, 0.9981], ["Ga", 0.8286, 0.6687, 0.0006], ["Ga", 0.8344, 0.1719, 0.0032], ["N", 0.1767, 0.6694, 0.0147], ["N", 0.3248, 0.9952, 0.0097], ["N", 0.1638, 0.1707, 0.012], ["N", 0.3311, 0.4969, 0.0127], ["N", 0.4981, 0.8367, 0.0136], ["N", 0.5063, 0.3345, 0.0138], ["N", 0.6634, 0.6688, 0.0151], ["N", 0.8351, 0.005, 0.0142], ["N", 0.6643, 0.1679, 0.0126], ["N", 0.8362, 0.5056, 0.0126], ["N", 0.999, 0.8339, 0.0123], ["N", 0.0005, 0.3453, 0.0109], ["Ga", 0.1677, 0.6673, 0.0537], ["Ga", 0.3308, 0.9973, 0.0518], ["Ga", 0.1662, 0.1677, 0.0529], ["Ga", 0.331, 0.4997, 0.0537], ["Ga", 0.4983, 0.8337, 0.0536], ["Ga", 0.5014, 0.3323, 0.0543], ["Ga", 0.6676, 0.6676, 0.0551], ["Ga", 0.8343, 0.0008, 0.0545], ["Ga", 0.6651, 0.1664, 0.0535], ["Ga", 0.8344, 0.5005, 0.053], ["Ga", 0.0013, 0.8335, 0.053], ["Ga", 0.0015, 0.3371, 0.0526], ["N", 0.0, 0.5, 0.0669], ["N", 0.1667, 0.8333, 0.0669], ["N", 0.0, 0.0, 0.0669], ["N", 0.1667, 0.3333, 0.0669], ["N", 0.3333, 0.6667, 0.0669], ["N", 0.3333, 0.1667, 0.0669], ["N", 0.5, 0.5, 0.0669], ["N", 0.6667, 0.8333, 0.0669], ["N", 0.5, 0.0, 0.0669], ["N", 0.6667, 0.3333, 0.0669], ["N", 0.8333, 0.6667, 0.0669], ["N", 0.8333, 0.1667, 0.0669], ["Ga", 0.0, 0.5, 0.1073], ["Ga", 0.1667, 0.8333, 0.1073], ["Ga", 0.0, 0.0, 0.1073], ["Ga", 0.1667, 0.3333, 0.1073], ["Ga", 0.3333, 0.6667, 0.1073], ["Ga", 0.3333, 0.1667, 0.1073], ["Ga", 0.5, 0.5, 0.1073], ["Ga", 0.6667, 0.8333, 0.1073], ["Ga", 0.5, 0.0, 0.1073], ["Ga", 0.6667, 0.3333, 0.1073], ["Ga", 0.8333, 0.6667, 0.1073], ["Ga", 0.8333, 0.1667, 0.1073], ["N", 0.1667, 0.6667, 0.1206], ["N", 0.3333, 1.0, 0.1206], ["N", 0.1667, 0.1667, 0.1206], ["N", 0.3333, 0.5, 0.1206], ["N", 0.5, 0.8333, 0.1206], ["N", 0.5, 0.3333, 0.1206], ["N", 0.6667, 0.6667, 0.1206], ["N", 0.8333, 1.0, 0.1206], ["N", 0.6667, 0.1667, 0.1206], ["N", 0.8333, 0.5, 0.1206], ["N", 0.0, 0.8333, 0.1206], ["N", 1.0, 0.3333, 0.1206], ["Ga", 0.1667, 0.6667, 0.161], ["Ga", 0.3333, 1.0, 0.161], ["Ga", 0.1667, 0.1667, 0.161], ["Ga", 0.3333, 0.5, 0.161], ["Ga", 0.5, 0.8333, 0.161], ["Ga", 0.5, 0.3333, 0.161], ["Ga", 0.6667, 0.6667, 0.161], ["Ga", 0.8333, 1.0, 0.161], ["Ga", 0.6667, 0.1667, 0.161], ["Ga", 0.8333, 0.5, 0.161], ["Ga", 0.0, 0.8333, 0.161], ["Ga", 1.0, 0.3333, 0.161], ["N", 0.0, 0.5, 0.1742], ["N", 0.1667, 0.8333, 0.1742], ["N", 0.0, 0.0, 0.1742], ["N", 0.1667, 0.3333, 0.1742], ["N", 0.3333, 0.6667, 0.1742], ["N", 0.3333, 0.1667, 0.1742], ["N", 0.5, 0.5, 0.1742], ["N", 0.6667, 0.8333, 0.1742], ["N", 0.5, 0.0, 0.1742], ["N", 0.6667, 0.3333, 0.1742], ["N", 0.8333, 0.6667, 0.1742], ["N", 0.8333, 0.1667, 0.1742], ["Ga", 0.0, 0.5, 0.2147], ["Ga", 0.1667, 0.8333, 0.2147], ["Ga", 0.0, 0.0, 0.2147], ["Ga", 0.1667, 0.3333, 0.2147], ["Ga", 0.3333, 0.6667, 0.2147], ["Ga", 0.3333, 0.1667, 0.2147], ["Ga", 0.5, 0.5, 0.2147], ["Ga", 0.6667, 0.8333, 0.2147], ["Ga", 0.5, 0.0, 0.2147], ["Ga", 0.6667, 0.3333, 0.2147], ["Ga", 0.8333, 0.6667, 0.2147], ["Ga", 0.8333, 0.1667, 0.2147], ["N", 0.1667, 0.6667, 0.2279], ["N", 0.3333, 1.0, 0.2279], ["N", 0.1667, 0.1667, 0.2279], ["N", 0.3333, 0.5, 0.2279], ["N", 0.5, 0.8333, 0.2279], ["N", 0.5, 0.3333, 0.2279], ["N", 0.6667, 0.6667, 0.2279], ["N", 0.8333, 1.0, 0.2279], ["N", 0.6667, 0.1667, 0.2279], ["N", 0.8333, 0.5, 0.2279], ["N", 0.0, 0.8333, 0.2279], ["N", 1.0, 0.3333, 0.2279], ["H", 0.3333, 1.0, 0.249], ["H", 0.1667, 0.1667, 0.249], ["H", 0.3333, 0.5, 0.249], ["H", 0.5, 0.8333, 0.249], ["H", 0.6667, 0.6667, 0.249], ["H", 0.6667, 0.1667, 0.249], ["H", 0.8333, 0.5, 0.249], ["H", 0.0, 0.8333, 0.249], ["H", 1.0, 0.3333, 0.249], ["N", 0.1138, 0.1549, 0.8247], ["O", 0.0043, 0.5367, 0.9061], ["Y", 0.1562, 0.5288, 0.7154], ["O", 0.1526, 0.1716, 0.8952], ["O", 0.3434, 0.2889, 0.7599], ["Y", 0.1245, 0.7799, 0.7585], ["O", 0.7798, 0.6651, 0.9641], ["Y", 0.2185, 0.5507, 0.8023], ["O", 0.8187, 0.1597, 0.8415], ["N", 0.916, 0.6767, 0.8494], ["O", 0.1238, 0.9341, 0.6704], ["O", 0.4519, 0.3988, 0.6745], ["O", 0.3785, 0.5532, 0.7181], ["O", 0.8573, 0.1806, 0.6183], ["Y", 0.72, 0.9743, 0.642], ["O", 0.3573, 0.2303, 0.9641], ["O", 0.5915, 0.7582, 0.6641], ["O", 0.2822, 0.101, 0.6153], ["N", 0.764, 0.4631, 0.6739], ["O", 0.1501, 0.5089, 0.8477], ["Y", 0.3286, 0.931, 0.8199], ["O", 0.6888, 0.3458, 0.9601], ["Y", 0.1648, 0.1577, 0.9392], ["O", 0.643, 0.5744, 0.7947], ["N", 0.5168, 0.8896, 0.8317], ["Y", 0.4162, 0.3066, 0.6338], ["Y", 0.5828, 0.9525, 0.7569], ["N", 0.7284, 0.9784, 0.7207], ["Y", 0.1553, 0.3048, 0.8625], ["Y", 0.037, 0.926, 0.8375], ["N", 0.8333, 0.42, 0.8145], ["Y", 0.1934, 0.5255, 0.9299], ["O", 0.6258, 0.1898, 0.719], ["O", 0.6864, 0.5416, 0.9079], ["O", 0.6296, 0.3725, 0.615], ["Y", 0.696, 0.6212, 0.6505], ["O", 0.7294, 0.1549, 0.7783], ["Y", 0.4671, 0.1877, 0.7517], ["O", 0.3689, 0.1602, 0.7103], ["O", 0.4525, 0.1526, 0.8004], ["Y", 0.9799, 0.9738, 0.6984], ["Y", 0.7977, 0.7198, 0.8799], ["Y", 0.3595, 0.6767, 0.868], ["O", 0.0473, 0.3423, 0.7896], ["O", 0.6714, 0.8452, 0.9657], ["Y", 0.5103, 0.8332, 0.9372], ["Y", 0.0403, 0.2701, 0.653], ["O", 0.0819, 0.6746, 0.7055], ["Y", 0.7268, 0.9499, 0.8582], ["Hf", 0.5751, 0.3189, 0.6923], ["O", 0.7978, 0.177, 0.6693], ["N", 0.3909, 0.7606, 0.8212], ["Y", 0.3701, 0.6154, 0.6504], ["Y", 0.4879, 0.4624, 0.886], ["Y", 0.2601, 0.9272, 0.7025], ["Y", 0.1488, 0.8022, 0.9165], ["O", 0.9353, 0.7767, 0.918], ["Y", 0.8395, 0.54, 0.9358], ["Y", 0.927, 0.1307, 0.8046], ["Y", 0.0824, 0.6395, 0.6546], ["Y", 0.9147, 0.4013, 0.7701], ["Y", 0.3269, 0.2735, 0.8085], ["O", 0.4958, 0.2551, 0.897], ["Y", 0.048, 0.9419, 0.6305], ["N", 0.063, 0.667, 0.9639], ["O", 0.7985, 0.899, 0.8168], ["Y", 0.9509, 0.5048, 0.8578], ["O", 0.0864, 0.9108, 0.7287], ["O", 0.1492, 0.3401, 0.9583], ["O", 0.5642, 0.0203, 0.6174], ["N", 0.1539, 0.4948, 0.6686], ["Y", 0.3061, 0.3202, 0.7119], ["O", 0.9781, 0.9946, 0.9613], ["Hf", 0.7903, 0.1776, 0.7096], ["N", 0.241, 0.9579, 0.8578], ["O", 0.0953, 0.2107, 0.6958], ["O", 0.9578, 0.4811, 0.6209], ["O", 0.5652, 0.7512, 0.7616], ["O", 0.3201, 0.819, 0.6702], ["O", 0.3743, 0.4932, 0.8005], ["O", 0.4976, 0.5312, 0.6211], ["O", 0.3739, 0.9432, 0.7474], ["O", 0.6929, 0.8466, 0.9115], ["O", 0.9432, 0.3521, 0.7266], ["O", 0.3229, 0.7534, 0.9085], ["Y", 0.8414, 0.5933, 0.7153], ["O", 0.5076, 0.0048, 0.9596], ["Y", 0.5755, 0.7172, 0.8116], ["Y", 0.5029, 0.52, 0.7601], ["N", 0.2656, 0.0282, 0.9219], ["O", 0.1986, 0.3131, 0.6205], ["O", 0.7963, 0.7464, 0.6963], ["O", 0.93, 0.0192, 0.6542], ["O", 0.359, 0.3095, 0.8548], ["Y", 0.3673, 0.9606, 0.6364], ["Hf", 0.8154, 0.8326, 0.9416], ["Hf", 0.3004, 0.1206, 0.8833], ["O", 0.3562, 0.6598, 0.9616], ["O", 0.5038, 0.1808, 0.6576], ["O", 0.33, 0.7122, 0.6176], ["O", 0.9044, 0.9375, 0.8696], ["N", 0.6019, 0.4422, 0.7276], ["N", 0.303, 0.4853, 0.8953], ["Y", 0.6701, 0.2043, 0.8181], ["O", 0.9062, 0.603, 0.7602], ["Y", 0.8476, 0.6221, 0.8045], ["O", 0.111, 0.8353, 0.8006], ["Y", 0.7506, 0.3078, 0.639], ["Y", 0.4862, 0.1764, 0.9388], ["Y", 0.6079, 0.7472, 0.7098], ["O", 0.15, 0.8154, 0.6188], ["N", 0.842, 0.7539, 0.6194], ["O", 0.5764, 0.6736, 0.8599], ["O", 0.1525, 0.5951, 0.7617]]}, "definitions": "The barrier for holes is the channel's valence edge less the insulator's, and that for electrons is the insulator's conduction edge less the channel's. By our own rule, the glass's valence edge passes over one filled level for every 20 anions, which in oxides usually puts it 0.2 to 0.7 eV under the highest, and with nitrogen can put it further. Its conduction edge passes over up to as many empty levels that are spread over fewer than ten atoms.", "run_times": ["r²SCAN and HSE06 on the channel's crystal (4 atoms): 11 s on 16 vCPUs (Intel Xeon).", "melt, quench and vibrations of the glass with PET-MAD, 6 runs (99 atoms): 1,020 to 1,263 s each on 4 vCPUs (Intel Xeon).", "r²SCAN relaxation of the glass in the DFT code, 6 runs (99 atoms): 107 to 675 s each on 16 vCPUs (AMD EPYC, Intel Xeon).", "levels of the glass in the DFT code, once with HSE06 and twice with dielectric-dependent PBE0, 6 runs (99 atoms): 338 to 445 s each on 16 vCPUs (AMD EPYC, Intel Xeon).", "melt and quench of the insulator on the channel with PET-MAD, 10 runs (282 atoms): 803 to 6,969 s each on 16 vCPUs (AMD EPYC, Intel Xeon).", "r²SCAN relaxation of the stack in the DFT code, 10 runs (372 atoms): 495 to 2,104 s each on 16 vCPUs (AMD EPYC, Intel Xeon)."]}